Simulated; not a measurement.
{"formula": "Ni3Rh3Ir2", "space_group": "C2/m", "property": "Bader charges", "method": {"name": "r²SCAN, with Bader's analysis of the density", "program": "our DFT code", "known_error": "In our tests on over 100 crystals, our DFT code's and VASP's mean charges of an element differed by 0.01 e in the median, and by about 0.3 e at most, in perchlorates, where our DFT code's match a calculation with all the electrons."}, "notes": ["Sites are numbered by element in the order of the structure's list, and are given only where an element's atoms differ by 0.05 e or more.", "A Bader charge is not an oxidation state: in a salt it's usually smaller, and in an alloy it also counts how the atoms share the space.", "Our own script averages the atoms' charges, and gives any maximum of the density on a bond between two like atoms of a non-metal or metalloid to those atoms.", "Electrons between the atoms, as in an electride, count as an atom's unless the density has a maximum there.", "The values leave out spin–orbit coupling.", "The remaining notes are on the crystal's structure and ground state.", "r²SCAN can give a metal moments that are too large, or that the real one lacks, and can choose the wrong order."], "structure": {"cell": {"a": 5.245, "b": 10.442, "c": 4.558, "beta": 124.64}, "sites": [["Ni", "2a", 0, 0, 0], ["Ni", "4h", 0, 0.3787, 0.5], ["Rh", "2b", 0, 0.5, 0], ["Rh", "4h", 0, 0.1268, 0.5], ["Ir", "4g", 0, 0.2462, 0]], "relaxed_in": "r²SCAN", "starting_structure": "a calculated one from the Alexandria database"}, "values": {"mean_charges_e": {"Ni": 0.23, "Rh": -0.06, "Ir": -0.25}, "charges_of_unlike_sites_e": {"Ni1": 0.18, "Ni2": 0.25, "Rh1": -0.13, "Rh2": -0.03}, "mean_basin_volumes_Å3": {"Ni": 10.3, "Rh": 13.7, "Ir": 15.3}}, "ground_state": {"method": "r²SCAN", "program": "our DFT code", "energy_above_hull_meV_per_atom": 51, "magnetic_order": "ferromagnetic"}, "run_times": {"this_property": ["Our DFT code, r²SCAN single point with Bader charges (8 atoms, 960 k-points, spin-polarised): 71 s on 16 vCPUs (AMD EPYC)."]}}